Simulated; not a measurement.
{"formula": "Cs2NaNpBr6", "space_group": "Fm-3m", "property": "refractive index and optical absorption", "method": {"name": "r²SCAN+rVV10 by independent particles, moved to HSE06's gap, without excitons, local fields, phonons or spin–orbit coupling", "program": "dft", "known_error": "We have no test on magnets, and in our tests on 54 other crystals with direct gaps over 1.2 eV, it missed the refractive index measured below the gap by 3% on average."}, "notes": ["In a magnet one shift for all transitions is crude, and those within an ion's own shell, which colour many such crystals, are missing. Its magnetic order, with its orbitals, has less symmetry than the given structure, and so adds to any difference between polarisations. Domains, or warmth, would average that part out. With Np, spin–orbit coupling could lower the edge by anything from almost nothing to about 1.2 eV, and no value from this spectrum is corrected for that. If p, d or f levels of Np form a band edge, spin–orbit coupling mixes them, which can brighten a weak or forbidden transition, though not one that parity forbids, and can shrink the spread between polarisations. r²SCAN+rVV10 misplaces the f levels of Np, so the transitions from or to them are unreliable.", "Spin–orbit coupling, which is left out, splits a partly filled f shell, and may change the gap and this spectrum markedly.", "The onsets share the error of HSE06's gap. We have no test on such magnets, and in our tests on four magnetic dioxides of actinides HSE06 missed the measured gap by 0.3 eV on average.", "The remaining notes are on the crystal's structure and ground state.", "A partly filled 5f shell has several states in r²SCAN, and a calculation can end in one that is up to 0.1 eV per atom above the lowest, with another gap and another ranking of the magnetic orders.", "The ground state's moments on neptunium are the spins alone, without the orbital moments that spin–orbit coupling brings. The real moments on neptunium, and their order, may be quite different, or they may vanish.", "r²SCAN puts the filled 5f levels of neptunium too high and the empty ones too low, so the real gap may be much wider than r²SCAN's, as it was by 1.5 to 2 eV in our tests of three dioxides.", "With spin–orbit coupling a gap in r²SCAN+rVV10 is usually too narrow, so it needn't be nearer the real one than the gap without.", "r²SCAN+rVV10 can choose the wrong magnetic order, or give one to a crystal that really has none."], "caution": "Some of these results are doubtful; see the notes after them.", "structure": {"cell": {"a": 11.389}, "sites": [["Cs", "8c", 0.25, 0.25, 0.25], ["Na", "4a", 0, 0, 0], ["Np", "4b", 0.5, 0.5, 0.5], ["Br", "24e", 0.2488, 0, 0]], "relaxed_in": "r²SCAN+rVV10", "starting_structure": "a calculated one from the Open Quantum Materials Database"}, "values": {"refractive_index_at_long_wavelengths": 1.71, "electronic_permittivity": 2.92, "refractive_index_at_589_nm": 1.74, "abbe_number": 37, "onset_of_direct_absorption_at_1_per_μm_eV": 4.66, "onset_above_band_gap_eV": 0.92, "onset_of_direct_absorption_at_10_per_μm_eV": 4.85, "direct_absorption_at_589_nm_per_μm": 0, "efficiency_of_an_ideal_solar_cell_0.5_μm_thick_by_direct_absorption_percent": 0.1}, "ground_state": {"method": "r²SCAN+rVV10", "program": "dft", "energy_above_hull_meV_per_atom": 17, "magnetic_order": "ferromagnetic", "kind_of_order_is_decided_in_this_method": false}, "notes_on_the_results": {"notes": ["Every transition is moved up by 1.86 eV, which makes the least direct gap 3.74 eV, as in HSE06. That is also its band gap.", "The transition across r²SCAN+rVV10's least direct gap, at L, is forbidden or nearly so: its Kane energy 2|p|²/m is under 0.01 eV. No transition at that point up to 3.0 eV higher has a mean Kane energy of 1 eV.", "Direct absorption that is under 1 per μm, but can still matter in a thick piece, begins at the least direct gap of 3.74 eV.", "Some polarisation reaches 1 per μm at 4.00 eV, and each has done so by 4.65 eV. But they don't all reach it at once until 4.87 eV.", "Up to 11 eV, the mean ε₂, smoothed by 0.1 eV, has peaks of 1.1 at 5.0 eV, 0.44 at 6.2 eV, 4.0 at 8.1 eV and 3.7 at 9.4 eV.", "The order of its spins splits polarisations that the given structure makes alike, so the spread of the onsets is unsure, and the birefringence may owe something to that order.", "The remaining notes are on the crystal's structure and ground state.", "The magnetic order is undecided, since the lowest states are too close to rank with confidence.", "A distortion to a lower symmetry strains the crystal by up to 0.9% and shifts atoms by up to 0.02 Å, which is averaged out in the structure that is given."]}, "run_times": {"this_property": ["HSE06 single point with band energies, 2 runs (10 atoms, 3×3×3 k-mesh, bands at 4 k-points, spin-polarised): 2.3 min each on 16 vCPUs (Intel Xeon).", "PBEsol+U single point, 3 runs (10 atoms, 9 k-points, spin-polarised): 8 to 25 s each on 4 vCPUs, summing to 44 s.", "PBEsol+U search for the lowest filling of the orbitals (10 atoms, 9 k-points, spin-polarised, light settings): 27 s on 4 vCPUs (Intel Xeon).", "r²SCAN+rVV10 single point with independent-particle optics, 2 runs (10 atoms, 5×5×5 k-mesh, spin-polarised): 44 s (1 k-point for the optics, 34 empty bands) and 3.8 min (75 empty bands, k·p interpolation between the k-points) on 16 vCPUs (Intel Xeon).", "Together these used 2.5 vCPU-hours."]}}